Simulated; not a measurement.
{"formula": "AgAsO3", "space_group": "R-3", "property": "spin–orbit splittings at the band edges", "method": {"name": "r²SCAN with spin–orbit coupling", "program": "dft", "known_error": "In our tests on 11 semiconductors with no atom heavier than tellurium, r²SCAN's split-off energies were typically 5% under the measured ones (in Carrier and Wei, arXiv:cond-mat/0403409), while its gaps are usually too narrow, and its spin splittings have had only one test against measurement (Sakano et al., arXiv:1205.3005)."}, "notes": ["The bands, and so the gap, were made self-consistent with spin–orbit coupling, with no atom moved.", "The crystal has an inversion, which with time reversal keeps every level twofold, so no band's spins are split.", "Coordinates of k are in the reciprocal axes of the conventional cell.", "The remaining notes are on the crystal's structure and ground state.", "r²SCAN puts Cu's and Ag's filled d levels too high, so such a compound's gap is typically 0.8 to 1.5 eV too narrow, and can close."], "caution": "The crystal's structure or ground state is in some doubt; see the notes after the results.", "structure": {"cell": {"a": 4.899, "c": 17.199}, "sites": [["Ag", "6c", 0, 0, 0.1451], ["As", "6c", 0, 0, 0.3355], ["O", "18f", 0.0034, 0.3855, 0.9397]], "relaxed_in": "r²SCAN", "starting_structure": "a calculated one from the Materials Project"}, "values": {"r²SCAN_gap_without_the_coupling_eV": 1.02, "r²SCAN_gap_with_the_coupling_eV": 0.99, "valence_top_at": "near k = (0.19, −0.07, 0.41)", "conduction_bottom_at": "Γ", "valence_spin_splitting_meV": 0, "valence_spin_splitting_coefficient_α_eV_Å": 0, "conduction_spin_splitting_meV": 0, "conduction_spin_splitting_coefficient_α_eV_Å": 0}, "ground_state": {"method": "r²SCAN", "program": "dft", "energy_above_hull_meV_per_atom": 0, "magnetic_order": "none"}, "notes_on_the_results": {"notes": ["Without the coupling, neither edge is a threefold level that lies clear of the other bands, so no split-off energy is given.", "The remaining notes are on the crystal's structure and ground state.", "Learned potentials relaxed some other structures of this formula and put them higher, and DFT didn't calculate them, so one may still be lower."]}, "run_times": {"this_property": ["r²SCAN+SOC single point with band energies (10 atoms, 81 k-points, with a search for the band edges over many further k-points): 8 s on 16 vCPUs (AMD EPYC)."]}}